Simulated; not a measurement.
{"formula": "Ti6Ni7Ga16", "space_group": "Fm-3m", "property": "plasma frequency and Fermi velocity", "method": {"name": "r²SCAN", "program": "The DFT code and BoltzTraP2 26.3.1", "known_error": "In our tests on 28 metals, its plasma frequencies missed the measured ones by 13% in the median and were mostly too high, most of all in the magnets Fe and FeSn, at 1.7 and 2.6 times the measured."}, "notes": ["BoltzTraP2 interpolated the bands from 56 irreducible k-points. The sums over the Fermi surface are at 300 K, without spin–orbit coupling. The plasma frequency is Drude's, unscreened. All electrons are taken to have one mean free path λ, which isn't calculated. Correlations that make electrons heavier are left out."], "structure": {"cell": {"a": 11.758}, "sites": [["Ti", "24e", 0.2938, 0, 0], ["Ni", "4a", 0, 0, 0], ["Ni", "24d", 0, 0.25, 0.25], ["Ga", "32f", 0.1231, 0.1231, 0.1231], ["Ga", "32f", 0.3496, 0.3496, 0.3496]], "relaxed_in": "r²SCAN", "starting_structure": "a calculated one from the Materials Project"}, "values": {"plasma_frequency_eV": 2.0, "rms_fermi_velocity_1e5_m_per_s": 2.6, "resistivity_times_mean_free_path_1e-16_ohm_m2": 36.1}, "ground_state": {"method": "r²SCAN", "program": "dft", "energy_above_hull_meV_per_atom": 36, "magnetic_order": "none"}, "notes_on_the_results": {"notes": ["On their own k-mesh, these sums have 0.32 states per eV and atom at the Fermi level."]}, "run_times": {"this_property": ["r²SCAN single point with band energies, 5 runs (29 atoms, 5×5×5 k-mesh): from 18 s (bands at 16 k-points) to 2.9 min (bands at 320 k-points) on 16 vCPUs (AMD EPYC), summing to 5.6 min.", "BoltzTraP2, band interpolation and Boltzmann transport, 3 runs (29 atoms, 10 bands): from 3 s (16 irreducible k-points) to 3 s (56 irreducible k-points) on 4 vCPUs (Intel Xeon), summing to 9 s.", "Together these used 90 vCPU-minutes."]}}